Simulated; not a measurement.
{"formula": "La8Au2Zn", "space_group": "C2/m", "property": "relaxed structure and formation energy", "method": {"name": "r²SCAN", "program": "our DFT code", "known_error": "On alloys and other crystals with few anions or none in our tests, it missed measured formation enthalpies by 0.05 eV per atom and volumes by 1.5% on average. Its competing phases and elements may have used any of our builds. Put on one zero, their energies agreed within 0.13 meV per atom in nine of ten, but about one magnetic run in fifty ended in another state."}, "notes": ["A learned potential took the relaxation's first steps, and DFT finished it. No distortion of lower symmetry was looked for, except any that an order of spins or orbitals brings, so the crystal may be unstable against one.", "The values with spin–orbit coupling rest on a further run, with no atom moved. All the others leave it out. In our tests on six compounds, our DFT code and VASP differed by 0.01 eV per atom on average in the coupling's effect on the formation energy.", "The hull is built from a list of measured and predicted phases of these elements, in the same method. Most of those were relaxed by a learned potential and then loosely by DFT, which in a few left the potential's cell as it was.", "In our tests the cohesive energies of 22 transition metals missed by 0.4 eV per atom on average, and a compound carries its elements' errors in proportion.", "The states at the Fermi level are averaged over about 0.1 eV.", "A label such as La1 counts that element's sites, in the structure's order.", "The formation energy is relative to double hcp La, fcc Au and hcp Zn.", "Our list of phases has no other structure of this formula, so none was compared."], "structure": {"cell": {"a": 19.215, "b": 5.275, "c": 7.184, "beta": 109.48}, "sites": [["La", "4i", 0.0868, 0, 0.4719], ["La", "4i", 0.171, 0, 0.0046], ["La", "4i", 0.3024, 0, 0.6587], ["La", "4i", 0.4801, 0, 0.222], ["Au", "4i", 0.3288, 0, 0.2625], ["Zn", "2a", 0, 0, 0]], "relaxed_in": "r²SCAN", "before_relaxation": {"source": "a calculated one from the Alexandria database", "space_group": "C2/m", "cell": {"a": 19.166, "b": 5.308, "c": 7.166, "beta": 109.33}, "sites": [["La", "4i", 0.088, 0, 0.4718], ["La", "4i", 0.1702, 0, 0.0024], ["La", "4i", 0.3019, 0, 0.6652], ["La", "4i", 0.4812, 0, 0.2243], ["Au", "4i", 0.329, 0, 0.2662], ["Zn", "2a", 0, 0, 0]]}}, "values": {"formation_energy_eV_per_atom": -0.398, "energy_above_hull_meV_per_atom": 12, "cohesive_energy_eV_per_atom": 4.01, "band_gap_eV": 0.0, "states_at_fermi_level_per_eV_per_atom": 1.02, "unenhanced_sommerfeld_coefficient_mJ_per_K2_per_mol_of_atoms": 2.41, "density_g_per_cm3": 7.6, "volume_Å3_per_atom": 31.2, "magnetic_order": "none", "formation_energy_with_spin_orbit_eV_per_atom": -0.412, "band_gap_with_spin_orbit_eV": 0.0, "states_at_fermi_level_with_spin_orbit_per_eV_per_atom": 1.01, "dimensions_of_bonding": 3, "is_polar": false, "nearest_neighbours_Å": {"La–Au": 2.98, "La–Zn": 3.17}, "neighbours": {"La1": "1 Zn at 3.24 Å, 2 Au at 3.34 Å and 9 La at 3.45 to 3.92 Å", "La2": "3 Au (1 at 2.98 and 2 at 3.26 Å), 1 Zn at 3.28 Å and 9 La at 3.50 to 4.18 Å", "La3": "3 Au (1 at 3.05 and 2 at 3.82 Å) and 9 La at 3.50 to 4.09 Å", "La4": "1 Au at 3.02 Å, 2 Zn at 3.17 Å and 9 La at 3.45 to 3.98 Å", "Au": "9 La (7 at 2.98 to 3.34 and 2 at 3.82 Å)", "Zn": "8 La (4 at 3.17, 2 at 3.24 and 2 at 3.28 Å) [cube]"}, "lowest_mixture_of_other_formulas": [{"formula": "La2Au", "space_group": "Pnma", "share_of_atoms": 0.545, "formation_energy_eV_per_atom": -0.632, "structure_is_from": "the Materials Project"}, {"formula": "La2Zn", "space_group": "I4/mmm", "share_of_atoms": 0.273, "formation_energy_eV_per_atom": -0.242, "structure_is_by_analogy": true}, {"formula": "La", "share_of_atoms": 0.182}], "energy_above_that_mixture_meV_per_atom": 12}, "notes_on_the_results": {"notes": ["No lower state came from starting with parallel or opposed spins."]}, "run_times": {"relaxation_and_ground_state": ["The learned potential PET-MAD, first guess at the structure, which DFT may not use (11 atoms): 12 s on 4 vCPUs (AMD EPYC).", "Our DFT code, r²SCAN single point, 2 runs (11 atoms): 21 s (120 k-points, light settings) and 48 s (36 k-points, spin-polarised) on 4 vCPUs (AMD EPYC).", "Our DFT code, r²SCAN single point, 20 runs (11 atoms): from 16 s to 30 s (both of those: 120 k-points, spin-polarised, light settings) on 16 vCPUs, summing to 7.1 min.", "Our DFT code, r²SCAN relaxation (11 atoms, 120 k-points, 10 steps): 30 s on 16 vCPUs (AMD EPYC).", "Our DFT code, r²SCAN single point with band energies (11 atoms, 144 k-points, bands at 204 k-points): 39 s on 16 vCPUs (AMD EPYC).", "Our DFT code, r²SCAN single point with density of states (11 atoms, 72 k-points, 576-point k-mesh for the density of states): 17 s on 16 vCPUs (AMD EPYC).", "Our DFT code, r²SCAN+SOC single point with density of states (11 atoms, 72 k-points, 576-point k-mesh for the density of states): 1.9 min on 16 vCPUs (AMD EPYC).", "Together these used 2.9 vCPU-hours."]}}